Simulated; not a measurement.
{"material": "amorphous SiO₂/largely crystalline HfO₂ with an oxide layer of 75% Ta and 25% Mg", "family": "dipole layers between amorphous silica and largely crystalline hafnia", "design": {"dopant": "Mg", "codopant": "Ta", "share": 75}, "added_cations_1e14_per_cm2": {"Mg": 1.81, "Ta": 5.44}, "method": "Learned potentials made this structure. NEP89 quenched the two films, and PET-MAD relaxed them, and then, with every mass set to 25 u, melted the middle of the stack at 5000 K, held it at 3200 K for 4.5 ps, cooled it to 1400 K in 9 ps and then to 100 K, and relaxed it. r²SCAN at 500 eV (PAW, Γ point, dipole correction) then relaxed it for up to 12 steps, towards 0.12 eV/Å. Atoms tagged 0 stayed where the potentials put them, and those tagged 2 moved as one body. The undoped stacks' and crystalline oxides' values were calculated beforehand in the DFT code, with the same PAW files. A threshold shift is the vacuum step of a blank, which is the same stack with a layer of HfO₂, less this stack's.", "check_against_measurements": "This method missed its check: for six elements, differences between mean shifts were 0.32 V off, where 0.25 was allowed and predicting no change gives 0.44. That supports a large change's direction, and not its size. The other quantities are unchecked.", "limits": "There is no silicon channel, gate metal or fixed charge, and the layer was put at the interface by hand. The potentials have no explicit long-range electrostatics. PET-MAD's energies favour large dipoles more than r²SCAN's do, so it probably exaggerates differences between layers. The slab's free faces can set its gap. The melt's height is fixed by an assumed volume for each oxide, which the added thickness mostly repeats.", "note": "This is one small glass. Its step scatters from glass to glass by 0.6 to 1.2 V, depending on the layer, so only the mean of many is a prediction. A state's shares are as the DFT code divides it among the atoms, and another division would give other shares.", "zero_of_the_shifts": "The blank only adds HfO₂ to HfO₂, which should shift nothing, yet its vacuum step lies 0.26 ± 0.05 V from that of the stack with no layer, for an unknown cause. So the zero of these shifts is unsure by about that much, and those from the blank were mostly more negative than the measured ones. This layer's mean shift is negative from the blank and positive from the stack with no layer, so the calculation doesn't show which way it moves a threshold.", "threshold_shift_of_all_cells_V": {"mean": -0.148, "standard_error": 0.067, "cells": 127, "mean_from_the_stack_with_no_layer": 0.116}, "r2SCAN": {"vacuum_step_hafnia_less_silica_eV": -1.706, "slab_gap_eV": 4.012, "highest_filled_state_shares": {"Si": 0.01, "O": 0.94, "Hf": 0.01, "Mg": 0.0, "Ta": 0.03}, "lowest_empty_state_shares": {"Si": 0.01, "O": 0.36, "Hf": 0.1, "Mg": 0.0, "Ta": 0.52}, "threshold_shift_V": 0.079, "largest_force_left_eV_per_angstrom": 0.094, "dopants": {"Mg": {"effective_coordination_number": 4.67, "oxygen_bond_angstrom": 2.077, "share_of_its_oxygens_on_Si": 0.2, "share_of_its_oxygens_on_Hf": 0.6}, "Ta": {"effective_coordination_number": 4.98, "oxygen_bond_angstrom": 1.939, "share_of_its_oxygens_on_Si": 0.34, "share_of_its_oxygens_on_Hf": 0.52}}, "Si_O_Si_bridges": 42, "oxygens_on_one_Si": 12, "O_O_bonds": 0}, "structure_from_the_learned_potentials": {"cell_angstrom": [10.5, 10.5, 29.0], "elements": "Si Si O O Si O O Si O Si Si Si O O O O Si Si O O O O Si O O O O O Si O Si O O O O O Si O Si O Si O O O O O O O O O Si O Si Si Si Si O Si O O O O O Si Si O O O O O O Si O O O O O O Hf O O O O O Hf O O Hf O Hf O O Hf O O O Hf Hf O Hf Hf O O Hf O O O O Hf Hf O Hf Hf Hf O O O O Hf O O O O O O O Hf O Hf Hf O O Hf O O O O Hf Hf Hf O Hf O O Mg Ta O O O Ta Ta O O O O Ta Mg O O O Ta O Ta O O O O O O", "tags": "1001111011100101110100101010010110101001110001111110100011100001001110101122122121122222211111211212222112122221212111122211111121222121212111221111111111111111111111111", "positions_angstrom": [[5.889, 4.162, 14.923], [10.06, 7.42, 6.171], [2.42, 7.739, 7.31], [3.65, 8.0, 9.624], [8.127, 2.303, 11.286], [0.642, 3.598, 9.185], [7.546, 5.77, 10.038], [6.4, 3.985, 6.718], [5.329, 10.317, 10.408], [2.172, 1.595, 11.823], [4.119, 1.995, 15.567], [7.18, 6.887, 5.865], [9.618, 8.591, 7.223], [3.492, 9.323, 11.9], [2.889, 2.609, 8.234], [0.594, 9.298, 9.662], [0.274, 3.485, 10.731], [6.68, 4.471, 9.45], [6.654, 5.325, 5.775], [10.067, 4.89, 11.061], [2.307, 5.9, 5.514], [6.117, 7.909, 5.134], [4.622, 6.602, 13.574], [0.992, 3.598, 6.708], [4.965, 4.426, 9.551], [8.722, 7.001, 5.305], [9.55, 7.405, 10.732], [6.251, 1.048, 8.281], [8.091, 9.01, 7.588], [5.579, 10.461, 13.1], [3.432, 8.661, 8.16], [1.88, 0.838, 10.428], [1.428, 0.938, 13.085], [0.709, 1.144, 8.155], [8.034, 5.552, 17.893], [4.889, 4.062, 7.287], [8.84, 5.977, 11.009], [2.571, 5.163, 7.988], [4.986, 8.916, 5.759], [1.684, 7.517, 11.282], [1.48, 0.052, 9.092], [0.023, 9.215, 12.377], [0.806, 8.001, 5.267], [0.138, 6.085, 6.932], [6.625, 2.439, 6.136], [4.694, 9.855, 17.635], [7.586, 0.868, 10.804], [5.13, 2.788, 14.573], [9.692, 2.301, 10.862], [7.189, 3.327, 10.467], [3.277, 7.872, 11.199], [2.778, 10.134, 8.152], [0.329, 8.376, 10.998], [1.266, 2.675, 8.042], [3.678, 4.028, 8.354], [6.469, 0.862, 6.657], [4.174, 6.777, 11.998], [4.586, 0.03, 11.854], [5.575, 4.622, 16.445], [7.447, 4.266, 7.917], [7.717, 10.283, 6.6], [4.834, 8.659, 7.366], [3.55, 8.438, 5.073], [6.7, 0.191, 9.624], [1.484, 5.181, 6.762], [7.299, 7.582, 7.35], [1.6, 3.124, 11.61], [7.653, 9.48, 9.08], [7.085, 2.721, 18.248], [5.354, 0.035, 5.732], [5.413, 7.941, 14.025], [2.321, 7.546, 5.695], [0.097, 2.638, 17.327], [10.056, 1.225, 14.847], [3.543, 4.388, 23.876], [5.988, 7.882, 23.924], [3.588, 7.939, 16.396], [6.308, 6.131, 22.112], [7.425, 0.883, 22.392], [7.129, 8.254, 16.066], [3.587, 6.127, 21.916], [0.205, 9.562, 19.47], [2.412, 7.846, 20.231], [8.842, 9.63, 21.915], [7.425, 4.382, 22.398], [8.796, 7.883, 23.873], [3.542, 0.883, 23.867], [2.176, 7.88, 22.394], [5.983, 0.878, 23.917], [1.164, 4.356, 18.58], [4.907, 4.228, 19.464], [2.232, 2.598, 18.521], [8.665, 9.671, 19.712], [2.664, 2.621, 15.218], [8.789, 0.885, 23.868], [7.995, 9.941, 13.785], [0.971, 7.891, 18.687], [10.09, 6.13, 23.501], [10.008, 3.889, 19.587], [2.176, 4.382, 22.398], [4.841, 9.628, 23.495], [6.307, 2.633, 22.11], [1.062, 9.631, 22.114], [2.367, 6.291, 16.144], [2.664, 6.073, 18.195], [5.987, 4.378, 23.927], [4.893, 8.128, 19.82], [8.835, 2.636, 21.916], [4.838, 6.129, 23.503], [2.173, 0.882, 22.396], [3.586, 2.638, 21.917], [8.837, 6.12, 19.716], [7.428, 7.88, 22.397], [3.71, 2.63, 19.839], [1.057, 6.13, 22.107], [4.901, 0.993, 19.623], [0.805, 7.402, 16.686], [7.856, 7.82, 20.32], [8.51, 2.607, 19.777], [8.794, 4.388, 23.873], [3.589, 9.628, 21.911], [1.056, 2.631, 22.106], [2.328, 0.827, 20.253], [7.24, 9.78, 18.319], [2.456, 4.427, 20.27], [9.582, 1.1, 18.992], [1.014, 0.871, 18.534], [0.314, 6.159, 19.411], [10.088, 9.63, 23.503], [3.941, 6.29, 19.772], [0.738, 7.878, 23.923], [0.732, 0.882, 23.925], [4.838, 2.631, 23.502], [5.554, 6.349, 18.406], [0.736, 4.378, 23.924], [7.509, 4.513, 20.192], [3.545, 7.881, 23.866], [3.782, 9.724, 19.729], [10.087, 2.631, 23.5], [9.028, 7.625, 16.309], [1.384, 4.547, 16.479], [6.119, 0.877, 17.806], [6.312, 9.629, 22.104], [8.835, 6.133, 21.915], [5.98, 8.244, 17.904], [3.014, 9.7, 16.317], [9.306, 7.873, 18.3], [3.787, 1.459, 11.968], [4.583, 2.113, 17.104], [8.834, 4.606, 13.97], [6.454, 9.535, 14.581], [5.657, 5.318, 13.827], [6.716, 0.597, 15.802], [9.845, 9.052, 15.288], [7.49, 3.76, 15.024], [0.383, 10.048, 14.042], [8.074, 1.427, 14.441], [8.138, 2.688, 12.867], [2.31, 9.571, 18.208], [1.522, 0.659, 16.535], [0.821, 2.57, 15.643], [4.066, 0.38, 15.25], [6.383, 4.66, 18.177], [8.334, 5.754, 12.553], [3.29, 6.18, 14.401], [10.446, 3.74, 14.295], [9.122, 5.985, 15.148], [1.939, 9.264, 14.723], [7.58, 0.858, 20.373]]}, "structure_after_r2SCAN": {"cell_angstrom": [10.5, 10.5, 29.0], "elements": "Si Si O O Si O O Si O Si Si Si O O O O Si Si O O O O Si O O O O O Si O Si O O O O O Si O Si O Si O O O O O O O O O Si O Si Si Si Si O Si O O O O O Si Si O O O O O O Si O O O O O O Hf O O O O O Hf O O Hf O Hf O O Hf O O O Hf Hf O Hf Hf O O Hf O O O O Hf Hf O Hf Hf Hf O O O O Hf O O O O O O O Hf O Hf Hf O O Hf O O O O Hf Hf Hf O Hf O O Mg Ta O O O Ta Ta O O O O Ta Mg O O O Ta O Ta O O O O O O", "tags": "1001111011100101110100101010010110101001110001111110100011100001001110101122122121122222211111211212222112122221212111122211111121222121212111221111111111111111111111111", "positions_angstrom": [[5.704, 4.166, 14.806], [10.06, 7.42, 6.171], [2.42, 7.739, 7.31], [3.608, 7.981, 9.607], [8.031, 2.308, 11.217], [0.606, 3.592, 9.173], [7.437, 5.804, 9.974], [6.4, 3.985, 6.718], [5.234, 10.33, 10.345], [2.04, 1.611, 11.815], [3.858, 2.055, 15.38], [7.18, 6.887, 5.865], [9.618, 8.591, 7.223], [3.374, 9.341, 11.836], [2.889, 2.609, 8.234], [0.558, 9.281, 9.578], [0.176, 3.494, 10.704], [6.617, 4.488, 9.408], [6.654, 5.325, 5.775], [9.919, 4.882, 11.016], [2.307, 5.9, 5.514], [6.117, 7.909, 5.134], [4.508, 6.611, 13.493], [0.992, 3.598, 6.708], [4.909, 4.441, 9.54], [8.722, 7.001, 5.305], [9.478, 7.409, 10.612], [6.251, 1.048, 8.281], [8.091, 9.01, 7.588], [5.445, 10.516, 13.01], [3.432, 8.661, 8.16], [1.765, 0.822, 10.434], [1.261, 0.986, 13.077], [0.709, 1.144, 8.155], [7.687, 5.699, 17.703], [4.889, 4.062, 7.287], [8.735, 6.013, 10.93], [2.571, 5.163, 7.988], [4.986, 8.916, 5.759], [1.578, 7.534, 11.254], [1.46, 0.042, 9.074], [-0.158, 9.267, 12.24], [0.806, 8.001, 5.267], [0.138, 6.085, 6.932], [6.625, 2.439, 6.136], [4.384, 9.928, 17.467], [7.503, 0.852, 10.803], [4.916, 2.823, 14.412], [9.604, 2.299, 10.834], [7.116, 3.313, 10.374], [3.172, 7.879, 11.16], [2.778, 10.134, 8.152], [0.236, 8.391, 10.914], [1.266, 2.675, 8.042], [3.678, 4.028, 8.354], [6.469, 0.862, 6.657], [4.064, 6.77, 11.926], [4.453, 0.057, 11.77], [5.305, 4.654, 16.292], [7.447, 4.266, 7.917], [7.717, 10.283, 6.6], [4.834, 8.659, 7.366], [3.55, 8.438, 5.073], [6.643, 0.169, 9.614], [1.484, 5.181, 6.762], [7.299, 7.582, 7.35], [1.489, 3.145, 11.598], [7.617, 9.468, 9.077], [6.756, 2.816, 18.054], [5.354, 0.035, 5.732], [5.235, 7.98, 13.939], [2.321, 7.546, 5.695], [-0.223, 2.685, 17.092], [9.774, 1.3, 14.675], [3.166, 4.482, 23.655], [5.612, 7.977, 23.703], [3.282, 7.991, 16.262], [5.931, 6.225, 21.89], [7.048, 0.977, 22.17], [6.902, 8.313, 15.945], [3.211, 6.222, 21.694], [-0.123, 9.658, 19.231], [2.063, 7.938, 20.012], [8.465, 9.724, 21.694], [7.049, 4.476, 22.176], [8.419, 7.977, 23.651], [3.165, 0.978, 23.646], [1.8, 7.974, 22.172], [5.607, 0.972, 23.695], [0.819, 4.438, 18.356], [4.555, 4.317, 19.3], [1.898, 2.684, 18.298], [8.345, 9.759, 19.511], [2.434, 2.737, 15.035], [8.413, 0.979, 23.647], [7.846, 10.02, 13.696], [0.648, 7.975, 18.465], [9.713, 6.225, 23.28], [9.613, 4.03, 19.31], [1.8, 4.476, 22.177], [4.465, 9.723, 23.274], [5.93, 2.727, 21.888], [0.685, 9.726, 21.892], [2.095, 6.343, 15.945], [2.341, 6.119, 17.985], [5.61, 4.472, 23.706], [4.539, 8.205, 19.64], [8.459, 2.73, 21.694], [4.462, 6.223, 23.282], [1.797, 0.977, 22.175], [3.21, 2.733, 21.696], [8.529, 6.215, 19.511], [7.052, 7.974, 22.176], [3.357, 2.713, 19.626], [0.681, 6.224, 21.885], [4.539, 1.072, 19.452], [0.489, 7.404, 16.501], [7.504, 7.91, 20.105], [8.166, 2.7, 19.566], [8.417, 4.482, 23.652], [3.213, 9.722, 21.69], [0.68, 2.725, 21.885], [1.965, 0.921, 20.03], [6.924, 9.838, 18.134], [2.084, 4.502, 20.055], [9.274, 1.211, 18.838], [0.683, 0.958, 18.296], [0.009, 6.248, 19.219], [9.712, 9.724, 23.281], [3.587, 6.364, 19.569], [0.362, 7.973, 23.702], [0.356, 0.977, 23.704], [4.462, 2.725, 23.281], [5.183, 6.432, 18.21], [0.36, 4.473, 23.702], [7.145, 4.617, 19.978], [3.169, 7.976, 23.644], [3.432, 9.798, 19.52], [9.711, 2.726, 23.279], [8.769, 7.622, 16.162], [1.092, 4.599, 16.27], [5.813, 0.953, 17.685], [5.936, 9.724, 21.882], [8.459, 6.227, 21.694], [5.667, 8.312, 17.739], [2.739, 9.764, 16.118], [9.007, 7.95, 18.139], [3.655, 1.479, 11.921], [4.281, 2.149, 16.932], [8.588, 4.616, 13.816], [6.298, 9.584, 14.475], [5.577, 5.348, 13.713], [6.446, 0.643, 15.689], [9.592, 9.086, 15.184], [7.288, 3.718, 14.94], [0.089, 10.099, 13.928], [7.796, 1.532, 14.368], [7.951, 2.756, 12.772], [1.975, 9.66, 17.985], [1.258, 0.747, 16.291], [0.58, 2.64, 15.43], [3.772, 0.447, 15.042], [6.063, 4.764, 18.041], [8.174, 5.862, 12.455], [3.183, 6.156, 14.312], [10.236, 3.817, 14.071], [8.844, 5.958, 15.052], [1.642, 9.25, 14.58], [7.205, 0.951, 20.134]]}, "run_times": ["melt and quench of 2 cells with the learned potential PET-MAD, 64 runs (169 atoms): 2,224 to 4,476 s each on 4 vCPUs (AMD EPYC, Intel Xeon).", "r²SCAN relaxation, 128 runs (169 atoms): 119 to 1,225 s each on 16 vCPUs (AMD EPYC, Intel Xeon).", "HSE06 single point, 4 runs (169 atoms): 440 to 830 s each on 16 vCPUs (AMD EPYC, Intel Xeon)."]}